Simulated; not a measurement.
{"formula": "Au4In2SnBi", "space_group": "Fmmm", "property": "Mössbauer parameters", "of": {"nucleus": "197Au"}, "method": {"name": "r²SCAN", "program": "dft", "known_error": "Those of linear gold(I) were 11 to 38% too small, and those of square-planar gold(III) up to 1.9 mm/s off, most of all where the measured one is near zero."}, "notes": ["Spin–orbit coupling is left out, which can move the gradients at and beside Au, In, Sn and Bi. In our tests it moved some heavy elements' by next to nothing, and Bi's in Bi₂Se₃ by over half.", "The line was fitted to shifts from −1.47 to +2.45 mm/s, so one outside that range may be further off."], "caution": "Some of these results are doubtful; see the notes after them.", "values": {"sites": {"Au1": {"isomer_shift_mm_per_s": null, "quadrupole_splitting_mm_per_s": -1.06, "Vzz_1e21_V_per_m2": -9.53, "asymmetry": 0.54, "Vzz_axis": "at 26° to its shortest bond (to Bi)"}, "Au2": {"isomer_shift_mm_per_s": null, "quadrupole_splitting_mm_per_s": -0.72, "Vzz_1e21_V_per_m2": -6.18, "asymmetry": 0.77, "Vzz_axis": "along c (along its bonds to Bi and Sn)"}}}, "structure": {"cell": {"a": 7.761, "b": 8.482, "c": 11.484}, "sites": [["Au", "8e", 0.25, 0.25, 0], ["Au", "8i", 0, 0, 0.2422], ["In", "8f", 0.25, 0.25, 0.25], ["Sn", "4a", 0, 0, 0], ["Bi", "4b", 0, 0, 0.5]], "relaxed_in": "r²SCAN", "starting_structure": "a calculated one from the Alexandria database"}, "ground_state": {"method": "r²SCAN", "program": "dft", "energy_above_hull_meV_per_atom": 65, "magnetic_order": "none"}, "notes_on_the_results": {"notes": ["The parameters are for atoms at rest. Velocities are for the γ ray of 77.3 keV. The splitting has the sign of eQVzz, for the ground level's tabulated quadrupole moment Q of +547 mb (Stone, IAEA, INDC(NDS)-0833, 2021). A site's number counts its element's sites in the structure's order.", "At Au1 the isomer shift comes out as +5.09 mm/s.", "At Au2 the isomer shift comes out as +5.05 mm/s.", "At Au2, a coarser mesh of k-points changes the quadrupole splitting by 0.05 mm/s.", "By Löwdin's projections in the DFT code, Au1's d orbitals hold 9.65 electrons, and dxy + dx²−y² − (dxz + dyz)/2 − dz² is +0.02, with z along the axis of Vzz; Au2's d orbitals hold 9.65 electrons, and dxy + dx²−y² − (dxz + dyz)/2 − dz² is +0.02, with z along the axis of Vzz. These counts move charge from anions to cations, so they compare only between sites with like neighbours, and to about 0.03 electron. A positive imbalance makes Vzz more positive, but uneven p orbitals, which aren't counted, often outweigh it.", "The isomer shift is against a source in Pt, from the density at the nucleus by a straight line that is fitted to the measured shifts of 12 sites. It misses those by nearly a fifth of their range, so the shift isn't given as a value."]}, "run_times": {"this_property": ["r²SCAN single point with electric field gradients (8 atoms, 2,304 k-points): 58 s on 4 vCPUs (Intel Xeon).", "r²SCAN single point with electric field gradients on a coarser k-mesh as a check (8 atoms, 972 k-points): 24 s on 4 vCPUs (AMD EPYC).", "r²SCAN single point (8 atoms, 576 k-points): 33 s on 4 vCPUs (AMD EPYC).", "Together these used 7.7 vCPU-minutes."]}}